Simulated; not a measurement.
{"material": "A free film of polar orthorhombic (Pca2₁) Hf0.5Zr0.5O2 with (001) faces, 6 layers of cations thick, at its crystal's own lattice, with 3 × (H2O taken up) on each face of the cell", "series": ["A free film of polar orthorhombic (Pca2₁) Hf0.5Zr0.5O2 with (001) faces, 6 layers of cations thick, at its crystal's own lattice, with both faces ended alike. What changes is the ending.", "A free film of a compound in the phase polar orthorhombic (Pca2₁) with (001) faces, 6 layers of cations thick, at its crystal's own lattice, with 3 × (H2O taken up) on each face of the cell. What changes is the compound.", "A free film of Hf0.5Zr0.5O2 with faces that come from the fluorite cube's {100}, 6 layers of cations thick, at its crystal's own lattice, with 3 × (H2O taken up) on each face of the cell. What changes is the phase and its face.", "A free film of polar orthorhombic (Pca2₁) Hf0.5Zr0.5O2 with (001) faces, 6 layers of cations thick, at its crystal's own lattice, with n × (H2O taken up) on each face of the cell. What changes is the number n.", "A free film of polar orthorhombic (Pca2₁) Hf0.5Zr0.5O2 with (001) faces, 6 layers of cations thick, at its crystal's own lattice, with 3 × (H2O taken up) on each face of the cell. What changes is what cancels the polarisation's bound charge."], "method": "Plane-wave PAW DFT in VASP 6.6.1, with static nuclei and a 600 eV cutoff, on a neutral periodic film of Zr6Hf6O30H12 with 14 Å of vacuum and a dipole correction. It was cut from the crystal's r²SCAN+rVV10 structure (indexed on a cell of 5.249, 5.038 and 5.061 Å at 90.0°, 90.0° and 90.0°), with a face of 5.038 × 5.249 Å at 90.0°. Hf and Zr fill alternate planes, which cross the film. Energies are on a 2×2 k-mesh that is shifted off Γ. Levels are on a 2×2 one with Γ, which can miss a band's edge, and so are HSE06's energies, as differences from r²SCAN+rVV10's. One-shot HSE06 is HSE06's energy and levels on r²SCAN+rVV10's orbitals, without self-consistency. There is no vibrational energy, substrate or electrode. The learned potential PET-MAD, with an electrostatic term of ours, relaxed 1266 arrangements of a face on 1 cut of the crystal, with the inside held, and then 77 whole films. It also relaxed 2 starts made from the forms that like films take at another thickness or strain, in a smaller cell or in a like compound, or from its own with Hf and Zr exchanged. This film comes from such a start. With steps from PET-MAD, r²SCAN+rVV10 relaxed 8 structures, and this is the lowest. The others ended +0.41, +0.41, +0.41, +0.46, +0.46, +0.46 and +0.49 eV from it. One that only DFT keeps may have little or no barrier against leaving its phase. No larger cell was searched, and no other phase unless this film or a like one fell into it. Every atom was free, with no symmetry. The other functionals' values are single points on that structure and on its crystal's. By our own marks, a film keeps its phase if at most a twentieth of its middle layers' bonds break, as few are new, and as vectors they lie within 0.35 Å of the crystal's on average. A bond that moves by over 1.2 Å counts as broken.", "known_errors": ["r²SCAN+rVV10's adsorption energies of water, with no vibrations, against 10 heats measured on oxides' powders: 39% off on average (our mark is 25%), and 10 are too large in size; the changes between them are 59% off (mark 50%), and 26 of 33 go the right way. This missed our marks.", "r²SCAN+rVV10's adsorption energies of water and ammonia, with no vibrations, against 6 from thermal desorption off single faces of TiO2 and MgO: 24% off on average (our mark is 25%), and 5 are too large in size; the changes between them are 40% off (mark 50%), and 6 of 6 go the right way. This met our marks.", "r²SCAN+rVV10's surface energies with water, against 7 measured on powders: 62% off on average (our mark is 25%), and 0 are too large in size; the changes between them are 92% off (mark 50%), and 13 of 17 go the right way. This missed our marks.", "The crystals' ionisation energies in HSE06, one-shot or self-consistent, against 9 from photoemission on oxides and GaN: 7% off on average (our mark is 10%), and 3 are too large in size; the changes between them are 71% off (mark 50%), and 24 of 27 go the right way. This missed our marks.", "A search with twice the effort, from another seed, found a lower form, by over 0.02 J/m², in 3 of 34 films with an ending or moved ions that keep their phase. The largest gain was 0.09 J/m², or 8% of their mean surface energy.", "The records give the forms so found, but a film with no such start may have missed as much.", "With hydrogen on the faces, the levels depend on which of several nearly tied arrangements is lowest. In 33 of our first 94 watered films with several forms, those within 0.1 eV of each other differed by over 0.5 eV in the vacuum's step, and by up to 1.9 eV, or 30% of an ionisation energy.", "In PBEsol, Quantum ESPRESSO's energies for each area differ from VASP's by 1.1% on average, in 82 of our bare films.", "On average over the 306 of our bare Hf0.5Zr0.5O2 films that had both, one-shot HSE06 differs from self-consistent HSE06 by 0.2% in the energy for each area, +0.05 eV (+0.6%) in the ionisation energy and +0.13 eV (+2.4%) in the gap."], "doubts": ["Some of these results are doubtful; see the notes after them."], "thickness_at_the_crystal's_density_nm": 1.52, "r²SCAN+rVV10_phase": "Of the 42 bonds that its middle has as cut, it has broken 2, and it has made 4 new. As vectors they lie 0.58 Å from the crystal's. The coordination there is 6.7. So it has left its phase, as it was cut. Of the compound's crystals that we calculated, each turned and strained to fit, the nearest to its middle is monoclinic (P2₁/c), with the atoms a root-mean-square 0.14 Å off, and the next is tetragonal (P4₂/nmc), at 0.36 Å.", "energies": {"about": "The film's energy over that of its crystal and the gases, for the area of its two faces, so it's their mean. The cell takes up 6 H2O, as free molecules at 0 K.", "excess_energy_J_per_m2": {"r²SCAN+rVV10": -0.517, "r²SCAN": -0.532, "PBEsol": -0.613, "LDA": -1.124, "one-shot HSE06": -0.42, "HSE06": -0.43}, "the_compound's_usual_phase": "monoclinic (P2₁/c)", "the_film's_energy_over_that_phase's_crystal_and_the_gases_meV_per_cation": {"r²SCAN+rVV10": -102.9, "r²SCAN": -91.0, "PBEsol": -112.9, "LDA": -265.3, "one-shot HSE06": -48.8, "HSE06": -51.3}, "its_own_crystal's_part_of_that_meV_per_cation": {"r²SCAN+rVV10": 39.3, "r²SCAN": 55.3, "PBEsol": 55.8, "LDA": 43.9, "one-shot HSE06": 66.7, "HSE06": 67.1}, "coverage": "11.34 × (H2O taken up) per nm²", "energy_of_the_change_from_the_bare_film_eV": {"for": "each (H2O taken up)", "r²SCAN+rVV10": -1.263, "r²SCAN": -1.103, "PBEsol": -1.116, "LDA": -1.571, "one-shot HSE06": -0.953, "HSE06": -0.957, "methods_agree_on_the_sign": "yes"}}, "r²SCAN+rVV10_stress": {"about": "The film's stress beyond its crystal's, as the mean of its two faces. It's positive where a face would shrink, and x is along the cell's first axis.", "excess_stress_N_per_m": {"xx": -6.74, "yy": -7.49, "xy": -0.02}}, "r²SCAN+rVV10_polarisation": {"the_crystal's_bound_charge_by_formal_charges": "0.91 e on each face of the cell (55 μC/cm²), positive on the bottom"}, "levels_eV": {"the_top's_vacuum_over_the_bottom's": {"r²SCAN+rVV10": -0.86, "r²SCAN": -0.86, "PBEsol": -0.85, "LDA": -0.87, "HSE06": -0.87}, "about_the_edges": "Against the vacuum beside each face. The film's own edges are its last filled and first empty levels, wherever in the film they lie.", "the_film's_own_edges": {"r²SCAN+rVV10": {"top": {"ionisation_energy": 5.07, "electron_affinity": 0.72}, "bottom": {"ionisation_energy": 5.93, "electron_affinity": 1.58}, "gap": 4.36}, "one-shot HSE06": {"top": {"ionisation_energy": 5.81, "electron_affinity": 0.75}, "bottom": {"ionisation_energy": 6.67, "electron_affinity": 1.61}, "gap": 5.06}, "HSE06": {"top": {"ionisation_energy": 5.77, "electron_affinity": 0.82}, "bottom": {"ionisation_energy": 6.65, "electron_affinity": 1.69}, "gap": 4.96}}}, "r²SCAN+rVV10_structure": {"about": "Coordinations are Hoppe's effective ones, with their weighted bond lengths. An anion's charge is Bader's, with its hydrogens'. A face's anions are those down to 1.2 Å under its outer layer of cations.", "space_group_within_0.05_A": "P1", "its_cut_leaves_two_like_faces": false, "the_crystal": {"coordination": 6.8, "bond_A": 2.139, "bader_charge_e": 2.67, "anions": ["4 O on 3 cations at 2.11 Å, -1.33 e", "4 O on 4 cations at 2.18 Å, -1.34 e"]}, "layers_of_cations_from_the_top": {"coordination": [6.8, 6.7, 6.7, 6.7, 6.7, 6.7], "bond_A": [2.124, 2.121, 2.118, 2.118, 2.12, 2.128], "bader_charge_e": [2.69, 2.67, 2.66, 2.66, 2.66, 2.69]}, "spacings_between_them_A": [2.778, 2.343, 2.812, 2.341, 2.779], "their_changes_from_the_crystal's_percent": [9.8, -7.4, 11.1, -7.5, 9.8], "each_face's_anions_and_any_foreign_ones_inside": {"top": ["2 O on 3 cations at 2.08 Å, -1.30 e", "4 OH on 2 cations at 2.18 Å, -0.69 e", "1 OH2 on 0 cations, -0.02 e"], "bottom": ["2 O on 3 cations at 2.08 Å, -1.29 e", "4 OH on 2 cations at 2.19 Å, -0.69 e", "1 OH2 on 0 cations, -0.01 e"]}, "cell_A": [[5.038, 0.0, 0.0], [-0.002, 5.249, 0.0], [0.0, 0.0, 35.2]], "fractional_positions": {"H": "0.6443 0.4645 0.8015; 0.6205 0.5396 0.7589; 0.0130 0.4443 0.7468; 0.8941 0.9061 0.7468; 0.3098 0.1897 0.7168; 0.6949 0.6985 0.7108; 0.8027 0.8109 0.2837; 0.2772 0.2088 0.2768; 0.0042 0.5043 0.2630; 0.5239 0.5958 0.2513; 0.4132 0.9381 0.2323; 0.2534 0.8268 0.1985", "O": "0.7338 0.5555 0.7816; 0.0711 0.4143 0.7209; 0.9255 0.9181 0.7199; 0.4420 0.0602 0.7097; 0.5650 0.5581 0.7096; 0.9611 0.5320 0.6527; 0.0372 0.0330 0.6522; 0.5359 0.2875 0.6383; 0.4624 0.7883 0.6383; 0.0052 0.3149 0.5788; 0.0009 0.8186 0.5785; 0.5049 0.8515 0.5662; 0.5013 0.3476 0.5661; 0.9471 0.3914 0.5075; 0.0525 0.8928 0.5068; 0.5524 0.1099 0.4918; 0.4473 0.6112 0.4911; 0.0019 0.6549 0.4325; 0.0059 0.1516 0.4324; 0.5016 0.1837 0.4201; 0.5057 0.6868 0.4197; 0.0361 0.7142 0.3602; 0.9619 0.2141 0.3600; 0.5377 0.9656 0.3472; 0.4567 0.4668 0.3454; 0.9380 0.9415 0.2892; 0.0658 0.4433 0.2873; 0.5725 0.5871 0.2781; 0.4220 0.0811 0.2779; 0.4174 0.8083 0.2121", "Zr": "0.2209 0.7346 0.6849; 0.7163 0.5806 0.6058; 0.2146 0.5858 0.5392; 0.7146 0.4169 0.4594; 0.2160 0.4209 0.3926; 0.7157 0.2621 0.3135", "Hf": "0.7783 0.2335 0.6845; 0.2867 0.0797 0.6057; 0.7900 0.0859 0.5393; 0.2906 0.9163 0.4593; 0.7885 0.9224 0.3930; 0.2800 0.7703 0.3143"}}, "notes_on_the_results": {"doubts": ["This film has left the phase that it was cut from, so its values are those of the lowest form that was found, and its energy for each area isn't that phase's surface energy. ", "Some of its molecules are on no cation, and can turn at little cost, so its levels and the vacuum's step are those of just one of many nearly tied arrangements.", "The bare film leaves this phase, so the energy of the change from it includes that, and is only rough. "]}, "run_times": ["a crystal's r²SCAN+rVV10 relaxation in VASP, with steps from PET-MAD, 6 runs (12 to 24 atoms): 219 to 776 s each on 16 vCPUs (AMD EPYC, Intel Xeon).", "a search of the faces with the learned potential PET-MAD, 5 runs (36 to 54 atoms): 232 to 832 s each on 16 vCPUs (AMD EPYC, Intel Xeon).", "a film's r²SCAN+rVV10 relaxation in VASP, with steps from PET-MAD, 20 runs (36 to 54 atoms): 726 to 4,136 s each on 16 vCPUs (AMD EPYC, Intel Xeon).", "relaxations with the learned potential PET-MAD, 4 runs (36 to 54 atoms): 67 to 91 s each on 8 vCPUs (AMD EPYC, Intel Xeon).", "a film's single points in VASP, in r²SCAN+rVV10, r²SCAN, PBEsol and the LDA, with Bader's charges by critic2, 2 runs (36 to 54 atoms): 469 to 944 s each on 16 vCPUs (Intel Xeon).", "a film's one-shot HSE06 single point in VASP, after one in r²SCAN+rVV10, 2 runs (36 to 54 atoms): 390 to 540 s each on 16 vCPUs (Intel Xeon).", "a film's HSE06 single point in VASP, after one in r²SCAN+rVV10, 2 runs (36 to 54 atoms): 2,094 to 2,826 s each on 32 vCPUs (AMD EPYC).", "a crystal's single points in VASP, in r²SCAN+rVV10, r²SCAN, PBEsol and the LDA, with Bader's charges by critic2 (12 atoms): 192 s on 8 vCPUs (AMD EPYC).", "a crystal's one-shot HSE06 single point in VASP, after one in r²SCAN+rVV10, 3 runs (12 atoms): 125 to 210 s each on 8 vCPUs (AMD EPYC).", "a crystal's HSE06 single point in VASP, after one in r²SCAN+rVV10 (12 atoms): 576 s on 16 vCPUs (Intel Xeon).", "a crystal's single points in VASP, in r²SCAN+rVV10, r²SCAN, PBEsol and the LDA, with Bader's charges by critic2, 2 runs (12 atoms): 215 to 322 s each on 16 vCPUs (AMD EPYC).", "a crystal's HSE06 single point in VASP, after one in r²SCAN+rVV10, 2 runs (12 atoms): 929 to 1,308 s each on 32 vCPUs (AMD EPYC).", "a molecule's r²SCAN+rVV10 relaxation in VASP, and its single points in the other functionals (3 atoms): 457 s on 16 vCPUs (AMD EPYC)."]}